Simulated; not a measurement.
{"formula": "K2CdP2O7", "space_group": "C2/c", "property": "large polarons", "method": {"name": "r²SCAN, by Fröhlich's model and Feynman's solution of it, from the band masses, the Born charges and the vibrations at Γ", "program": "dft", "known_error": "In our tests on six simple semiconductors and halides, the electrons' coupling lay within 20% of the value that follows from measurements in five (listed by Devreese, arXiv:cond-mat/0004497) and was half of it in CuCl (whose measured phonon we took from memory), and holes, edges of d or f bands and compounds of Pb, Bi or Po weren't tested."}, "notes": ["Masses are in electron masses, at the polar phonons' energy from each band edge, and α is the Fröhlich coupling. The model leaves out short-range forces, which can trap a carrier whatever its α.", "The remaining notes are on the crystal's structure and ground state.", "The gap in r²SCAN is typically 20 to 30% too narrow, by our tests."], "caution": "Some of these results are doubtful; see the notes after them.", "values": {"electron_frohlich_coupling": 3.39, "electron_polaron_binding_meV": 161, "electron_polaron_mass_m_e": 1.1, "hole_frohlich_coupling": 7.44, "hole_polaron_binding_meV": null, "hole_polaron_mass_m_e": null, "mean_longitudinal_polar_phonon_meV": 45}, "structure": {"cell": {"a": 9.766, "b": 5.56, "c": 12.806, "beta": 106.88}, "sites": [["K", "8f", 0.1497, 0.2073, 0.668], ["Cd", "4c", 0.25, 0.25, 0], ["P", "8f", 0.027, 0.2828, 0.3699], ["O", "4e", 0, 0.1554, 0.25], ["O", "8f", 0.1048, 0.4818, 0.8654], ["O", "8f", 0.1123, 0.0957, 0.4467], ["O", "8f", 0.1241, 0.3219, 0.1215]], "relaxed_in": "r²SCAN", "starting_structure": "a measured one from the Crystallography Open Database"}, "ground_state": {"method": "r²SCAN", "program": "dft", "energy_above_hull_meV_per_atom": 0, "magnetic_order": "none"}, "notes_on_the_results": {"notes": ["ε∞ is 2.64 and ε₀ is 7.86, and 1/ε∞ − 1/ε₀, as a mean over directions, is 0.251. The longitudinal polar modes that screen most lie between 16 and 148 meV. One mean stands for them only roughly.", "Electrons, at Γ: the conductivity mass is 0.52, and α uses ⟨√m⟩² = 0.52. Summed over the polar modes, α is 3.39, and with a mean phonon of 45 meV the length √(ħ/2mω) is 12.7 Å. The polaron is bound by 161 meV, and its mass is 1.1.", "Holes, at Γ: the conductivity mass is 2.4, and α uses ⟨√m⟩² = 2.5. Summed over the polar modes, α is 7.44, and with a mean phonon of 45 meV the length √(ħ/2mω) is 5.8 Å. The polaron is bound by 399 meV, and its mass is 75. The polaron's binding and mass count as no value, since so strongly coupled a carrier may well trap itself and hop, which a large polaron's model doesn't describe."]}, "run_times": {"this_property": ["r²SCAN DFPT Γ-point phonons, permittivity and Born charges with their ground state (24 atoms, 32 k-points, further k-points of its own for the field's response): 36 s on 16 vCPUs (AMD EPYC).", "r²SCAN single point with band energies (24 atoms, 32 k-points, bands at 105 k-points): 15 s on 16 vCPUs (AMD EPYC).", "r²SCAN single point with band energies, 3 runs (24 atoms, 32 k-points): from 17 s (bands at 8 k-points) to 22 s (bands at 15 k-points) on 4 vCPUs (AMD EPYC), summing to 61 s.", "Together these used 18 vCPU-minutes."]}}